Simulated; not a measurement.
{"formula": "Ta2Ni9Ir", "space_group": "P-1", "property": "relaxed structure and formation energy", "method": {"name": "r²SCAN", "program": "dft", "known_error": "On alloys and other crystals with few anions or none in our tests, it missed measured formation enthalpies by 0.05 eV per atom and volumes by 1.5% on average. Its competing phases and elements may have used any of our builds. Put on one zero, their energies agreed within 0.13 meV per atom in nine of ten, but about one magnetic run in fifty ended in another state."}, "notes": ["A learned potential took the relaxation's first steps, and DFT finished it. No distortion of lower symmetry was looked for, except any that an order of spins or orbitals brings, so the crystal may be unstable against one.", "The values with spin–orbit coupling rest on a further run, with no atom moved. All the others leave it out.", "The hull is built from a list of measured and predicted phases of these elements, in the same method. Most of those were relaxed by a learned potential and then loosely by DFT, which in a few left the potential's cell as it was.", "In our tests the cohesive energies of 22 transition metals missed by 0.4 eV per atom on average, and a compound carries its elements' errors in proportion.", "The states at the Fermi level are averaged over about 0.1 eV.", "A label such as Ni1 counts that element's sites, in the structure's order.", "The formation energy is relative to bcc Ta, ferromagnetic fcc Ni and fcc Ir.", "Our list of phases has no other structure of this formula, so none was compared."], "values": {"formation_energy_eV_per_atom": -0.158, "energy_above_hull_meV_per_atom": 121, "cohesive_energy_eV_per_atom": 5.57, "band_gap_eV": 0.0, "states_at_fermi_level_per_eV_per_atom": 0.81, "unenhanced_sommerfeld_coefficient_mJ_per_K2_per_mol_of_atoms": 1.91, "density_g_per_cm3": 12.53, "volume_Å3_per_atom": 11.96, "magnetic_order": "none", "formation_energy_with_spin_orbit_eV_per_atom": -0.162, "band_gap_with_spin_orbit_eV": 0.0, "states_at_fermi_level_with_spin_orbit_per_eV_per_atom": 0.82, "dimensions_of_bonding": 3, "is_polar": false, "nearest_neighbours_Å": {"Ta–Ni": 2.46, "Ni–Ni": 2.49, "Ni–Ir": 2.53}, "neighbours": {"Ta": "10 Ni at 2.46 to 2.68 Å, 1 Ir at 2.56 Å and 1 Ta at 2.89 Å [cuboctahedron]", "Ni1": "8 Ni at 2.49 to 2.67 Å and 4 Ta at 2.63 Å [cuboctahedron]", "Ni2": "9 Ni at 2.50 to 2.63 Å, 2 Ir at 2.54 and 2.58 Å and 1 Ta at 2.61 Å [cuboctahedron]", "Ni3": "3 Ta (1 at 2.46, 1 at 2.49 and 1 at 2.56 Å), 8 Ni at 2.51 to 2.68 Å and 1 Ir at 2.53 Å [cuboctahedron]", "Ni4 and Ni5": "9 Ni at 2.49 to 2.68 Å, 2 Ta at 2.50 to 2.68 Å and 1 Ir at 2.58 to 2.64 Å [cuboctahedron]", "Ir": "10 Ni at 2.53 to 2.64 Å and 2 Ta at 2.56 Å [cuboctahedron]"}, "lowest_mixture_of_other_formulas": [{"formula": "TaNi3", "space_group": "I4/mmm", "share_of_atoms": 0.333, "formation_energy_eV_per_atom": -0.341, "structure_is_from": "the Materials Project"}, {"formula": "TaNi2Ir", "space_group": "Cmcm", "share_of_atoms": 0.333, "formation_energy_eV_per_atom": -0.496, "structure_is_from": "OQMD"}, {"formula": "Ni", "share_of_atoms": 0.333}], "energy_above_that_mixture_meV_per_atom": 121}, "structure": {"cell": {"a": 4.395, "b": 5.792, "c": 6.278, "alpha": 68.99, "beta": 89.88, "gamma": 75.15}, "sites": [["Ta", "2i", 0.4061, 0.2776, 0.9183], ["Ni", "1a", 0, 0, 0], ["Ni", "2i", 0.0788, 0.2472, 0.5871], ["Ni", "2i", 0.1644, 0.4862, 0.1801], ["Ni", "2i", 0.2394, 0.7658, 0.75], ["Ni", "2i", 0.339, 0.9959, 0.3348], ["Ir", "1h", 0.5, 0.5, 0.5]], "relaxed_in": "r²SCAN", "before_relaxation": {"source": "a calculated one from the Alexandria database", "space_group": "P-1", "cell": {"a": 4.449, "b": 5.849, "c": 6.348, "alpha": 69.03, "beta": 89.99, "gamma": 75.14}, "sites": [["Ta", "2i", 0.4069, 0.2771, 0.918], ["Ni", "1a", 0, 0, 0], ["Ni", "2i", 0.0793, 0.248, 0.587], ["Ni", "2i", 0.1646, 0.4872, 0.179], ["Ni", "2i", 0.2401, 0.765, 0.7493], ["Ni", "2i", 0.3387, 0.9961, 0.3337], ["Ir", "1h", 0.5, 0.5, 0.5]]}}, "notes_on_the_results": {"notes": ["No lower state came from starting with parallel or opposed spins. The first, coarse run had moments, which died in the relaxation."]}, "run_times": {"relaxation_and_ground_state": ["The learned potential PET-OMat, first guess at the structure, which DFT may not use (12 atoms): 9 s on 4 vCPUs (AMD EPYC).", "r²SCAN single point (12 atoms, 60 k-points, spin-polarised): 53 s on 4 vCPUs (Intel Xeon).", "r²SCAN single point, 21 runs: from 11 s (12 atoms, 240 k-points, light settings) to 1.9 min (12 atoms, 240 k-points, spin-polarised, light settings) on 16 vCPUs, summing to 13 min.", "r²SCAN relaxation, 2 runs (12 atoms, 252 k-points, spin-polarised): 61 s (5 steps) and 1.8 min (6 steps) on 16 vCPUs (Intel Xeon).", "r²SCAN single point with band energies (12 atoms, 336 k-points, bands at 814 k-points): 56 s on 16 vCPUs (Intel Xeon).", "r²SCAN single point with density of states (12 atoms, 140 k-points, 1,120-point k-mesh for the density of states): 20 s on 16 vCPUs (Intel Xeon).", "r²SCAN+SOC single point with density of states (12 atoms, 140 k-points, 1,120-point k-mesh for the density of states): 2.9 min on 16 vCPUs (Intel Xeon).", "Together these used 5.3 vCPU-hours."]}}